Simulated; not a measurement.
{"formula": "WRh5Ir4", "space_group": "P1", "property": "orbital make-up of the electronic states", "method": {"name": "r²SCAN, with Löwdin's projections of the states", "program": "our DFT code", "known_error": "In our tests on 61 crystals, our DFT code and VASP agreed within 0.05 eV on a centre and 1 point on a share nine times in ten, but another choice of orbitals often changes a share by 10 to 60% of itself, and typically moves a centre by 0.1 eV, or by 0.3 for an early metal's d and 0.7 for a metal's p."}, "notes": ["Our DFT code projects the states on free atoms' orbitals, made orthogonal by Löwdin's method, and our own script averages over energy, so counts and shares are approximate.", "A shell's centre is the mean energy of the middle 80% of its filled states, over all its element's atoms, and its marks are the means around their 10% and 90% points. Its count includes its share of the bonds, so a formally empty shell has one too.", "Energies are from the Fermi level, and states are counted down to −12 eV, or −17 for W 5d. A shell may have gaps between its marks, so its centre is a mean and needn't be a level. Weight in a distant band can pull a mark far out, and the centre too.", "Densities of states are of both spins, and are converged to about 5%, except beside narrow peaks and in dips. Those at the Fermi level are averaged over about 0.1 eV, so beside a steep edge they take in its tail.", "The rest of the states lies in shells that aren't named, such as most elements' outer s, or in no orbital, as between the atoms. Most metals' empty p shells aren't projected on, so their neighbours' counts and shares take in part of that weight.", "These states are calculated without spin–orbit coupling, which would split Ir 5d and W 5d."], "values": {"filled_shells": {"W 5d": {"electrons_per_atom": 4.7, "centre_eV": -3.67, "lower_mark_eV": -6.4, "upper_mark_eV": -0.8}, "Rh 4d": {"electrons_per_atom": 8.2, "centre_eV": -3.26, "lower_mark_eV": -5.9, "upper_mark_eV": -0.8}, "Ir 5d": {"electrons_per_atom": 7.8, "centre_eV": -3.77, "lower_mark_eV": -6.4, "upper_mark_eV": -0.9}}, "states_at_the_fermi_level_per_eV_per_atom": 0.96, "mean_states_per_eV_per_atom_in_ranges_from_the_fermi_level": {"−1.5 to 0 eV": 1.01, "−0.3 to 0 eV": 0.92, "0 to 0.3 eV": 1.03, "0 to 1.5 eV": 0.91}, "shares_at_the_fermi_level_percent": {"Rh 4d": 51, "Ir 5d": 36, "W 5d": 7, "the rest": 6}, "states_at_the_fermi_level_per_eV_per_atom_of_its_element": {"W 5d": 0.7, "Rh 4d": 0.97, "Ir 5d": 0.86}}, "structure": {"cell": {"a": 4.696, "b": 5.424, "c": 6.056, "alpha": 77.09, "beta": 75.09, "gamma": 73.12}, "sites": [["W", "1a", 0, 0, 0], ["Rh", "1a", 0.0032, 0.5007, 0.0018], ["Rh", "1a", 0.199, 0.801, 0.5992], ["Rh", "1a", 0.3984, 0.6037, 0.1947], ["Rh", "1a", 0.5999, 0.9011, 0.8021], ["Rh", "1a", 0.8005, 0.7, 0.3985], ["Ir", "1a", 0.1989, 0.2983, 0.6035], ["Ir", "1a", 0.4011, 0.1022, 0.202], ["Ir", "1a", 0.6036, 0.395, 0.8078], ["Ir", "1a", 0.802, 0.1994, 0.4052]], "relaxed_in": "r²SCAN", "starting_structure": "a calculated one from the Alexandria database"}, "ground_state": {"method": "r²SCAN", "program": "our DFT code", "energy_above_hull_meV_per_atom": 41, "magnetic_order": "none"}, "notes_on_the_results": {"notes": ["Within 1.5 eV of the Fermi level the density of states, per eV and atom and averaged over about 0.1 eV, is highest (1.27) at the lower end of that range. Within 1.5 eV of the Fermi level it is lowest (0.61) at +1.45 eV."]}, "run_times": {"this_property": ["Our DFT code, r²SCAN single point with density of states (10 atoms, 336 k-points, 2,340-point k-mesh for the density of states): 2.1 min on 16 vCPUs (AMD EPYC)."]}}